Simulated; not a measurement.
{"material": "amorphous Sb₅₆Te₄₄", "family": "selector and phase-change alloys", "design": {"base": "Te", "second": "Sb", "second_percent": 56, "third": null, "third_percent": 0, "fourth": null, "fourth_percent": 0}, "nominal_atomic_percent": {"Sb": 56.0, "Te": 44.0}, "method": "A learned potential (a NEP) cooled 6 melts of about 100 atoms (starting temperature 1200 K) at 0.7 to 6.3 K/ps, under 0.3 GPa, and another, PET-MAD, annealed them. r²SCAN+rVV10 then relaxed each glass's atoms and volume at 0 K. The melts were cooled under a load, which was chosen to bring six trial glasses near their measured densities. So fast a quench leaves more disorder than a real glass has, and the composition may really crystallise or unmix. The cells were relaxed in r²SCAN+rVV10 at one k-point, without spin, first by VASP and then more tightly by our DFT code, which moved a cell's atoms by up to 0.50 Å. The density, the neighbours, the spectrum and HSE06's levels are our DFT code's, of the cells as it left them. The moduli, the formation energy and any dielectric constant are VASP's, of the cells as VASP had left them. A cell counts as relaxed if no force is over 0.15 eV/Å. A learned potential proposes how the ions follow a strain or a field, and directions in which it slides are pinned. That can leave one cell's modulus a fifth too high. The moduli are Voigt's averages, an upper bound. Neighbours are counted within 0.4 Å of the sum of their covalent radii but not across four-membered rings, and their means are over the atoms. The mean bond length averages each kind of bond's median. The formation energy is from the elements' crystals and molecules, whose runs had their own cutoff and k-meshes, with no correction. The electrons' responses are plain r²SCAN's. The spectrum is our DFT code's, of independent electrons on a 2×2×2 mesh, with the empty bands raised by HSE06's shift. Tauc's line is fitted where α is 100,000 to 400,000 per cm. The index is at 1550 nm, from that spectrum alone. The index leaves out the defects' absorption, below the Tauc gap or under 0.25 eV in r²SCAN. A nearly gapless cell's index can be a fifth from the others'. In plain r²SCAN the mean gap of the cells is 0.45 eV at Γ, but 0.30 eV on the spectrum's mesh, so a gap at Γ can overstate a cell's band gap.", "check_against_measurements": {"summary": "Against measurements on chalcogenide films and glasses, this method's mean error, and its root-mean-square error in a change, were: density 3% low and 4% (32 cases, and 1 with no value); Young's modulus 14% low and 20% (32 cases); index 7% high and 11% (18 cases); dielectric constant κ 4% high and 24% (8 cases, and 2 with no value); Tauc gap 22% low and 29% (27 cases). Over amorphous materials of all sorts, they were 1% high and 2% for 50 bond lengths, and 1% high and 13% for 53 coordination numbers. Between like materials the Tauc gap did no better than predicting no change. There were too few cases to judge dielectric constant κ. No formation energy or thermal conductivity was compared. The check didn't have our DFT code's relaxation, spectra and levels, so the errors with those are untested.", "properties": {"density": {"bar": "met", "least_change_taken_as_resolved": "10%"}, "Young's modulus": {"bar": "missed, with an error in a change of 20%, against a bar of 13% and 44% for predicting no change", "least_change_taken_as_resolved": "22%"}, "refractive index": {"bar": "missed, with an error in a change of 11%, against a bar of 3.5% and 22% for predicting no change", "least_change_taken_as_resolved": "13%"}, "mean bond length": {"bar": "missed, with an error in a change of 2.7% among films, against a bar of 2% and 22% for predicting no change", "least_change_taken_as_resolved": "4%"}, "mean coordination number": {"bar": "missed, with an error in a change of 13% (15% among films), against a bar of 10% and 69% for predicting no change", "least_change_taken_as_resolved": "17%"}}, "failed": {"Tauc gap, between like materials": "an error in a change of 29%, against a bar of 9% and 24% for predicting no change"}}, "density_g_per_cm3": {"mean": 5.979, "standard_error": 0.026, "cells": 6}, "youngs_modulus_gpa": null, "refractive_index": {"mean": 5.572, "standard_error": 0.052, "cells": 6}, "tauc_gap_ev": {"mean": 0.487, "standard_error": 0.038, "cells": 6}, "mean_coordination": {"mean": 2.757, "standard_error": 0.026, "cells": 6}, "mean_bond_length_angstrom": {"mean": 2.892, "standard_error": 0.005, "cells": 6}, "formation_energy_ev_per_atom": {"mean": 0.043, "standard_error": 0.001, "cells": 6}, "reuss_lower_bound_on_youngs_modulus_gpa": null, "neighbours": {"Sb": {"Sb": {"number": 1.524, "median_distance_angstrom": 2.917}, "Te": {"number": 1.685, "median_distance_angstrom": 2.881}}, "Te": {"Sb": {"number": 2.144, "median_distance_angstrom": 2.881}, "Te": {"number": 0.038, "median_distance_angstrom": 2.851}}}, "spectrum": {"note": "Near and below the gap it includes the defect states that so fast a quench leaves. There one cell's transition can dominate, and so coarse a mesh can exaggerate it. Points that those lowest transitions dominate are left out.", "photon_energy_ev": [1.0, 1.5, 2.0, 2.5, 3.0, 3.5], "epsilon_2": [13.772, 22.436, 26.269, 24.88, 21.144, 16.706]}, "each_cells_hse06_gap_between_levels_at_gamma_ev": [0.704, 0.551, 0.483, 0.742, 0.631, 0.729], "hse06_shift_of_the_spectrum_ev": 0.225, "each_cells_refractive_index": [5.457, 5.767, 5.63, 5.544, 5.428, 5.644], "notes_on_the_results": {"why_null": "Values of youngs_modulus_gpa and reuss_lower_bound_on_youngs_modulus_gpa that aren't known to be sound are left out.", "remarks": ["5 of the 6 melts showed Bragg peaks at first, and ended amorphous only when cooled again, faster.", "Cell 1 gave no response to a field. The electrons didn't reach self-consistency.", "Cell 2 gave no response to a field. As VASP had left it, its Born charges missed their sum rule by over 0.1 e an atom, as a stalled run's can, and it is left out.", "Cell 3 gave no response to a field. As VASP had left it, its gap in r²SCAN is under 0.25 eV, which is too narrow for a finite field.", "Cell 4 gave no response to a field. As VASP had left it, its electrons didn't converge along every axis, and its response is left out.", "HSE06's highest filled and lowest empty levels at Γ may be a defect's.", "HSE06's shift is how much further apart it puts the six levels on each side of the gap, on average, than r²SCAN does.", "Tauc's line is fitted to the cells' mean r²SCAN spectrum of independent electrons, raised by HSE06's shift, where α is 100,000 to 400,000 cm⁻¹.", "The cells that have a spectrum have a mean density of 5.979 g/cm³.", "These cells' mean spectrum absorbs at the index's wavelength (α is about 70,000 cm⁻¹), so that figure is the real part."]}, "run_times": ["melt and quench on a learned NEP in LAMMPS, and an anneal on PET-MAD-S 1.6, 6 runs (100 atoms): 803 to 1,059 s each on 4 vCPUs (Intel Xeon).", "r²SCAN+rVV10 relaxation in our DFT code, 6 runs (100 atoms): 76 to 260 s each on 8 vCPUs (AMD EPYC, Intel Xeon).", "r²SCAN optical spectrum and HSE06 levels in our DFT code, 6 runs (100 atoms): 119 to 449 s each on 16 vCPUs (AMD EPYC, Intel Xeon)."]}